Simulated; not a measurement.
{"material": "amorphous Al₁O₀.₃₃N₀.₇₈ on Ge", "family": "amorphous insulators on silicon, germanium and other cubic channels", "design": {"channel": "Ge", "host": "Al", "guest": null, "share": 0.1, "nitrogen": 0.7}, "what": "one periodic stack of amorphous Al₁O₀.₃₃N₀.₇₈ and Ge(001), with two interfaces", "formula": "Al82Ge88N72O31", "method": "A stack is periodic, with two abrupt interfaces on Ge(001), and has no native oxide, interlayer, hydrogen or fixed charge. The insulator has just enough extra anions to take the electrons of the faces' cut bonds. The insulator was melted and quenched between the faces by the learned potential PET-MAD, with every mass set to 25 u, under restraints that keep the channel whole, its back bonds free of anions, the anions apart and the film unpolarised. Then r²SCAN relaxed it for up to about eight steps at one k-point, with the channel's inner planes held, and lined up the two sides by the potentials at their atoms. The insulator's edges are medians over 6 cells of the glass alone, which PET-MAD quenched and r²SCAN relaxed. They are from PBE0 with 1/ε∞ of exact exchange, in one snapshot of PET-MAD's zero-point and 300 K vibrations. The channel's edges are HSE06's at r²SCAN's lattice, with the valence edge raised as spin–orbit coupling raises r²SCAN's. The code is our DFT code, but for the channel's lattice and spin–orbit shift and the glass's ε∞, which are VASP's.", "check_against_measurements": {"summary": "This method failed its check, against internal photoemission from one group on 12 channels and photoemission from seven groups on silicon. Between channels, a change in the insulator's conduction edge over the channel's valence edge was 0.68 eV off (root mean square), where 0.5 was allowed and predicting no change gives 0.70. A change of insulator was 0.69 eV off for electrons, against 0.64, and 0.87 for holes, against 0.92. Without silica, both were about twice as far off as predicting no change. Against internal photoemission, the conduction edges of insulators other than silica lay 0.5 eV too low on silicon, on average, and 0.5 eV too high on germanium. Barriers for holes were 0.7 eV too high on average, and Al₂O₃'s and HfO₂'s on silicon 0.9 to 2.3 eV too high. Nine of the alloy channels weren't compared, SiGe among them. The channel's gap, which the barrier for electrons subtracts, is unchecked, as are the density, the permittivity and the bonds.", "properties": {}}, "caveats": ["The potential feels no long-range field, and it sets where the ions near the interface end up, and so the interface's dipole. Melting eight pairs again in r²SCAN moved their mean barriers by up to 0.7 eV, and the standard errors leave that out.", "A stack has a gap if r²SCAN gives it over 0.3 eV at its one k-point. The others are averaged in, and the mean is unsound if they are the majority.", "By our own rule, a cell is partly crystallised if its cations' strongest Bragg peak is over half a perfect crystal's. Glassy ones have 0.15 to 0.4 of it, and some lie between.", "The hybrid's gaps of these glasses can miss those of real films by about 2 eV either way. Silica's is 9.9 eV against a measured 8.9 (Afanas'ev and Stesmans, 2000)."], "this_stack": {"electron_barrier_ev": null, "hole_barrier_ev": null, "r2scan_gap_at_one_k_point_ev": 0.027}, "mean_of_all_stacks": {"electron_barrier_ev": null, "hole_barrier_ev": null, "percent_with_a_gap": 10.0}, "partly_crystallised": false, "strongest_bragg_peak_of_the_cations": 0.166, "mean_atom_of_the_channel_faces": {"bonds_to_insulator_anions": 1.562, "bonds_to_insulator_cations": 0.312, "bonds_along_the_face": 0.125, "share_with_under_four_bonds": 0.25}, "largest_force_left_ev_angstrom": 0.077, "quench_ps": 13.8, "structure_from_learned_potential": {"lattice_angstrom": [[11.361, 0.0, 0.0], [0.0, 11.361, 0.0], [0.0, 0.0, 33.617]], "sites_fractional": [["Ge", 0.0276, 0.0107, 0.4278], ["Ge", 0.2041, 0.244, 0.4217], ["Ge", 0.9896, 0.4884, 0.4204], ["Ge", 0.2634, 0.7615, 0.4213], ["Ge", 0.4632, 0.9689, 0.415], ["Ge", 0.7688, 0.2916, 0.4238], ["Ge", 0.5079, 0.5159, 0.4264], ["Ge", 0.7257, 0.7175, 0.4213], ["Ge", 0.1163, 0.3776, 0.3749], ["Ge", 0.3655, 0.1367, 0.3821], ["Ge", 0.1293, 0.8783, 0.3796], ["Ge", 0.3776, 0.6223, 0.3804], ["Ge", 0.6236, 0.3889, 0.3802], ["Ge", 0.8724, 0.1233, 0.387], ["Ge", 0.6265, 0.8718, 0.3806], ["Ge", 0.8765, 0.6254, 0.3795], ["Ge", 0.9905, 0.242, 0.3383], ["Ge", 0.2523, 0.0031, 0.3378], ["Ge", 0.0017, 0.7539, 0.3389], ["Ge", 0.2514, 0.5022, 0.3379], ["Ge", 0.5026, 0.2526, 0.3399], ["Ge", 0.7516, 0.0034, 0.3405], ["Ge", 0.4989, 0.7488, 0.3378], ["Ge", 0.7518, 0.5015, 0.3368], ["Ge", 0.125, 0.125, 0.2957], ["Ge", 0.375, 0.375, 0.2957], ["Ge", 0.125, 0.625, 0.2957], ["Ge", 0.375, 0.875, 0.2957], ["Ge", 0.625, 0.125, 0.2957], ["Ge", 0.875, 0.375, 0.2957], ["Ge", 0.625, 0.625, 0.2957], ["Ge", 0.875, 0.875, 0.2957], ["Ge", 0.0, 0.0, 0.2535], ["Ge", 0.25, 0.25, 0.2535], ["Ge", 0.0, 0.5, 0.2535], ["Ge", 0.25, 0.75, 0.2535], ["Ge", 0.5, 0.0, 0.2535], ["Ge", 0.75, 0.25, 0.2535], ["Ge", 0.5, 0.5, 0.2535], ["Ge", 0.75, 0.75, 0.2535], ["Ge", 0.125, 0.375, 0.2112], ["Ge", 0.375, 0.125, 0.2112], ["Ge", 0.125, 0.875, 0.2112], ["Ge", 0.375, 0.625, 0.2112], ["Ge", 0.625, 0.375, 0.2112], ["Ge", 0.875, 0.125, 0.2112], ["Ge", 0.625, 0.875, 0.2112], ["Ge", 0.875, 0.625, 0.2112], ["Ge", 0.0, 0.25, 0.169], ["Ge", 0.25, 0.0, 0.169], ["Ge", 0.0, 0.75, 0.169], ["Ge", 0.25, 0.5, 0.169], ["Ge", 0.5, 0.25, 0.169], ["Ge", 0.75, 0.0, 0.169], ["Ge", 0.5, 0.75, 0.169], ["Ge", 0.75, 0.5, 0.169], ["Ge", 0.125, 0.125, 0.1267], ["Ge", 0.375, 0.375, 0.1267], ["Ge", 0.125, 0.625, 0.1267], ["Ge", 0.375, 0.875, 0.1267], ["Ge", 0.625, 0.125, 0.1267], ["Ge", 0.875, 0.375, 0.1267], ["Ge", 0.625, 0.625, 0.1267], ["Ge", 0.875, 0.875, 0.1267], ["Ge", 0.9971, 0.0092, 0.0851], ["Ge", 0.2605, 0.2408, 0.0836], ["Ge", 0.0054, 0.5012, 0.0831], ["Ge", 0.2535, 0.7436, 0.0848], ["Ge", 0.5011, 0.004, 0.0845], ["Ge", 0.7477, 0.2549, 0.0817], ["Ge", 0.5018, 0.5039, 0.0821], ["Ge", 0.7521, 0.7418, 0.083], ["Ge", 0.133, 0.3664, 0.0451], ["Ge", 0.4027, 0.1391, 0.037], ["Ge", 0.1544, 0.8999, 0.0491], ["Ge", 0.3692, 0.6235, 0.037], ["Ge", 0.6557, 0.4114, 0.04], ["Ge", 0.8757, 0.129, 0.0382], ["Ge", 0.614, 0.8636, 0.0445], ["Ge", 0.9037, 0.6475, 0.0381], ["Ge", 0.0108, 0.2574, 0.9969], ["Ge", 0.3147, 0.9671, 0.0019], ["Ge", 0.9799, 0.8578, 0.0112], ["Ge", 0.27, 0.4587, 0.9968], ["Ge", 0.5207, 0.3051, 0.9954], ["Ge", 0.7659, 0.9596, 0.0065], ["Ge", 0.458, 0.7908, 0.998], ["Ge", 0.8568, 0.5183, 0.9814], ["Al", 0.6238, 0.8537, 0.9233], ["N", 0.0549, 0.6178, 0.7863], ["Al", 0.7079, 0.4924, 0.5605], ["Al", 0.5946, 0.2592, 0.512], ["N", 0.2831, 0.6887, 0.8025], ["N", 0.4174, 0.8429, 0.6611], ["Al", 0.8132, 0.6687, 0.8917], ["N", 0.2502, 0.2854, 0.744], ["O", 0.7625, 0.0012, 0.6607], ["Al", 0.3525, 0.6864, 0.8519], ["N", 0.269, 0.9734, 0.9513], ["Al", 0.4495, 0.3493, 0.563], ["N", 0.1145, 0.198, 0.9611], ["N", 0.3851, 0.5647, 0.4972], ["N", 0.3583, 0.8827, 0.4423], ["N", 0.1642, 0.5837, 0.5463], ["Al", 0.785, 0.4331, 0.8459], ["N", 0.9948, 0.5707, 0.6041], ["N", 0.4337, 0.2058, 0.5924], ["N", 0.0787, 0.8118, 0.5882], ["N", 0.3531, 0.5912, 0.8978], ["Al", 0.6608, 0.9457, 0.5305], ["O", 0.8545, 0.9139, 0.8097], ["Al", 0.2041, 0.5506, 0.7839], ["O", 0.8961, 0.5239, 0.7434], ["Al", 0.7282, 0.963, 0.7111], ["O", 0.9893, 0.7471, 0.5156], ["Al", 0.2328, 0.4046, 0.7058], ["O", 0.1791, 0.7543, 0.9225], ["O", 0.2391, 0.5342, 0.7337], ["Al", 0.3842, 0.7796, 0.7712], ["N", 0.7946, 0.6012, 0.841], ["Al", 0.4516, 0.6096, 0.5462], ["O", 0.182, 0.205, 0.6292], ["Al", 0.2335, 0.6082, 0.4994], ["Al", 0.7275, 0.6848, 0.7292], ["O", 0.4309, 0.1424, 0.7518], ["N", 0.744, 0.6002, 0.6091], ["Al", 0.93, 0.8953, 0.5843], ["N", 0.08, 0.4058, 0.6808], ["N", 0.3879, 0.4867, 0.5819], ["Al", 0.5333, 0.0306, 0.7761], ["Al", 0.0411, 0.673, 0.5607], ["Al", 0.868, 0.8556, 0.4988], ["N", 0.6869, 0.8058, 0.6946], ["Al", 0.9449, 0.9372, 0.8534], ["Al", 0.6798, 0.0821, 0.862], ["Al", 0.636, 0.5914, 0.823], ["O", 0.8273, 0.3583, 0.6828], ["N", 0.3991, 0.3868, 0.9739], ["N", 0.0579, 0.8242, 0.7504], ["Al", 0.5005, 0.1045, 0.7017], ["N", 0.8691, 0.0995, 0.8505], ["N", 0.3066, 0.8547, 0.7333], ["Al", 0.4721, 0.7691, 0.6167], ["Al", 0.1612, 0.3197, 0.9262], ["O", 0.7712, 0.7551, 0.4713], ["O", 0.4751, 0.8978, 0.7977], ["N", 0.0381, 0.3296, 0.8892], ["N", 0.0842, 0.036, 0.8896], ["O", 0.2011, 0.4313, 0.8209], ["Al", 0.8799, 0.2054, 0.5727], ["Al", 0.0828, 0.5502, 0.6546], ["N", 0.4364, 0.2942, 0.5107], ["N", 0.1833, 0.1553, 0.5377], ["N", 0.8727, 0.5604, 0.9305], ["N", 0.8518, 0.4413, 0.5394], ["N", 0.3382, 0.8623, 0.8684], ["N", 0.953, 0.0584, 0.5918], ["O", 0.4978, 0.6237, 0.6406], ["Al", 0.3419, 0.0902, 0.5637], ["Al", 0.2418, 0.8459, 0.5715], ["N", 0.2618, 0.3207, 0.463], ["Al", 0.0487, 0.2801, 0.6484], ["Al", 0.6344, 0.3343, 0.9103], ["N", 0.0834, 0.5908, 0.8763], ["N", 0.5881, 0.4116, 0.6467], ["Al", 0.3903, 0.9066, 0.4974], ["Al", 0.9162, 0.3991, 0.919], ["N", 0.5427, 0.8564, 0.5058], ["Al", 0.8595, 0.343, 0.4974], ["O", 0.5407, 0.4639, 0.9098], ["Al", 0.6175, 0.2037, 0.5849], ["N", 0.4727, 0.7868, 0.9427], ["N", 0.9078, 0.8095, 0.8916], ["O", 0.5919, 0.2205, 0.6873], ["N", 0.3554, 0.3706, 0.6664], ["N", 0.1748, 0.8845, 0.6701], ["N", 0.1312, 0.0744, 0.7366], ["Al", 0.1962, 0.9553, 0.859], ["Al", 0.7094, 0.305, 0.6569], ["O", 0.2424, 0.8607, 0.5177], ["Al", 0.7752, 0.1234, 0.5004], ["Al", 0.3009, 0.2031, 0.5002], ["Al", 0.2657, 0.6006, 0.5906], ["Al", 0.5071, 0.3555, 0.6911], ["N", 0.6131, 0.8351, 0.6036], ["N", 0.976, 0.2615, 0.7509], ["Al", 0.8078, 0.0683, 0.7973], ["Al", 0.3857, 0.4143, 0.4784], ["N", 0.5731, 0.9825, 0.7252], ["Al", 0.1087, 0.8205, 0.4916], ["Al", 0.9711, 0.4395, 0.575], ["Al", 0.5229, 0.6319, 0.903], ["Al", 0.0612, 0.7478, 0.8828], ["O", 0.379, 0.0607, 0.5109], ["Al", 0.991, 0.6696, 0.7338], ["Al", 0.1971, 0.5965, 0.9151], ["N", 0.4893, 0.4112, 0.7411], ["Al", 0.0649, 0.4511, 0.8508], ["N", 0.0048, 0.9419, 0.9665], ["Al", 0.5771, 0.2745, 0.8263], ["N", 0.6436, 0.1149, 0.8059], ["Al", 0.8862, 0.901, 0.9341], ["N", 0.7989, 0.8528, 0.5496], ["Al", 0.0951, 0.7739, 0.6433], ["N", 0.6056, 0.6337, 0.4432], ["Al", 0.6169, 0.7148, 0.4925], ["Al", 0.5196, 0.8341, 0.7039], ["N", 0.6111, 0.9447, 0.8783], ["Al", 0.3082, 0.9641, 0.6493], ["O", 0.7668, 0.9791, 0.486], ["Al", 0.9131, 0.8778, 0.7633], ["Al", 0.1021, 0.1548, 0.5859], ["O", 0.6063, 0.2189, 0.8755], ["N", 0.7562, 0.2067, 0.6143], ["O", 0.8643, 0.8124, 0.626], ["O", 0.9295, 0.4245, 0.8239], ["Al", 0.5456, 0.5584, 0.7394], ["Al", 0.3983, 0.3026, 0.7652], ["O", 0.6123, 0.2642, 0.9558], ["Al", 0.3186, 0.8416, 0.9231], ["Al", 0.9737, 0.1239, 0.7233], ["Al", 0.1272, 0.7608, 0.7962], ["N", 0.0098, 0.9495, 0.4796], ["Al", 0.1207, 0.0409, 0.9433], ["N", 0.6191, 0.626, 0.5394], ["Al", 0.7002, 0.7328, 0.5744], ["Al", 0.9073, 0.5626, 0.7973], ["Al", 0.9339, 0.3871, 0.7194], ["O", 0.648, 0.6277, 0.772], ["O", 0.4742, 0.7023, 0.7338], ["N", 0.8915, 0.3868, 0.4448], ["Al", 0.1604, 0.9179, 0.7245], ["N", 0.615, 0.3548, 0.558], ["N", 0.6386, 0.4211, 0.8247], ["N", 0.9896, 0.6692, 0.6769], ["O", 0.9657, 0.1565, 0.6706], ["N", 0.651, 0.1146, 0.5386], ["O", 0.295, 0.3224, 0.8933], ["N", 0.7162, 0.2601, 0.4748], ["N", 0.1158, 0.1334, 0.4477], ["O", 0.6608, 0.5711, 0.7013], ["O", 0.8527, 0.7383, 0.7518], ["Al", 0.2742, 0.1364, 0.723], ["N", 0.1701, 0.7004, 0.4598], ["Al", 0.2913, 0.7637, 0.6848], ["N", 0.2172, 0.6433, 0.6441], ["N", 0.9162, 0.3689, 0.9736], ["Al", 0.8829, 0.652, 0.6333], ["Al", 0.4383, 0.4779, 0.6333], ["Al", 0.3804, 0.4388, 0.9193], ["N", 0.7415, 0.9225, 0.955], ["Al", 0.7187, 0.857, 0.643], ["N", 0.088, 0.8519, 0.839], ["O", 0.782, 0.365, 0.8941], ["Al", 0.2691, 0.2959, 0.8408], ["N", 0.5195, 0.6904, 0.8485], ["Al", 0.5014, 0.8629, 0.8497], ["Al", 0.0589, 0.1142, 0.5011], ["N", 0.0016, 0.2939, 0.5949], ["N", 0.8518, 0.0196, 0.7418], ["Al", 0.3364, 0.2261, 0.6389], ["Al", 0.6413, 0.5632, 0.6494], ["Al", 0.0259, 0.1731, 0.8632], ["O", 0.6695, 0.7017, 0.9126], ["N", 0.3572, 0.1037, 0.6762], ["N", 0.1529, 0.1892, 0.8258], ["N", 0.9165, 0.1928, 0.5161], ["Al", 0.1187, 0.218, 0.7726], ["N", 0.1965, 0.4693, 0.9489], ["N", 0.2897, 0.9798, 0.5958], ["Al", 0.8605, 0.097, 0.6373], ["O", 0.415, 0.2834, 0.8176], ["N", 0.3641, 0.7279, 0.576]]}, "structure_after_r2scan": {"lattice_angstrom": [[11.361, 0.0, 0.0], [0.0, 11.361, 0.0], [0.0, 0.0, 33.617]], "sites_fractional": [["Ge", 0.02, 0.001, 0.4299], ["Ge", 0.196, 0.2362, 0.4257], ["Ge", 0.9723, 0.4711, 0.4176], ["Ge", 0.2547, 0.7513, 0.424], ["Ge", 0.455, 0.958, 0.4175], ["Ge", 0.7566, 0.284, 0.4256], ["Ge", 0.4975, 0.5024, 0.4288], ["Ge", 0.7121, 0.7069, 0.424], ["Ge", 0.117, 0.3698, 0.3763], ["Ge", 0.3615, 0.1319, 0.3847], ["Ge", 0.1243, 0.8721, 0.3804], ["Ge", 0.3729, 0.6171, 0.381], ["Ge", 0.6171, 0.3862, 0.3799], ["Ge", 0.8664, 0.118, 0.3874], ["Ge", 0.6223, 0.866, 0.3821], ["Ge", 0.8688, 0.6252, 0.381], ["Ge", 0.9859, 0.2391, 0.3393], ["Ge", 0.2494, 0.9988, 0.3394], ["Ge", 0.9981, 0.7499, 0.339], ["Ge", 0.2479, 0.4989, 0.3379], ["Ge", 0.4979, 0.2475, 0.3402], ["Ge", 0.747, 0.9985, 0.3405], ["Ge", 0.4938, 0.7454, 0.339], ["Ge", 0.7492, 0.4965, 0.3377], ["Ge", 0.125, 0.125, 0.2957], ["Ge", 0.375, 0.375, 0.2957], ["Ge", 0.125, 0.625, 0.2957], ["Ge", 0.375, 0.875, 0.2957], ["Ge", 0.625, 0.125, 0.2957], ["Ge", 0.875, 0.375, 0.2957], ["Ge", 0.625, 0.625, 0.2957], ["Ge", 0.875, 0.875, 0.2957], ["Ge", 0.0, 0.0, 0.2535], ["Ge", 0.25, 0.25, 0.2535], ["Ge", 0.0, 0.5, 0.2535], ["Ge", 0.25, 0.75, 0.2535], ["Ge", 0.5, 0.0, 0.2535], ["Ge", 0.75, 0.25, 0.2535], ["Ge", 0.5, 0.5, 0.2535], ["Ge", 0.75, 0.75, 0.2535], ["Ge", 0.125, 0.375, 0.2112], ["Ge", 0.375, 0.125, 0.2112], ["Ge", 0.125, 0.875, 0.2112], ["Ge", 0.375, 0.625, 0.2112], ["Ge", 0.625, 0.375, 0.2112], ["Ge", 0.875, 0.125, 0.2112], ["Ge", 0.625, 0.875, 0.2112], ["Ge", 0.875, 0.625, 0.2112], ["Ge", 0.0, 0.25, 0.169], ["Ge", 0.25, 0.0, 0.169], ["Ge", 0.0, 0.75, 0.169], ["Ge", 0.25, 0.5, 0.169], ["Ge", 0.5, 0.25, 0.169], ["Ge", 0.75, 0.0, 0.169], ["Ge", 0.5, 0.75, 0.169], ["Ge", 0.75, 0.5, 0.169], ["Ge", 0.125, 0.125, 0.1267], ["Ge", 0.375, 0.375, 0.1267], ["Ge", 0.125, 0.625, 0.1267], ["Ge", 0.375, 0.875, 0.1267], ["Ge", 0.625, 0.125, 0.1267], ["Ge", 0.875, 0.375, 0.1267], ["Ge", 0.625, 0.625, 0.1267], ["Ge", 0.875, 0.875, 0.1267], ["Ge", 0.9995, 0.0008, 0.0846], ["Ge", 0.257, 0.2431, 0.0844], ["Ge", 0.0017, 0.5048, 0.0838], ["Ge", 0.2573, 0.7406, 0.0865], ["Ge", 0.5004, 0.0042, 0.0844], ["Ge", 0.7487, 0.2532, 0.0817], ["Ge", 0.5028, 0.503, 0.0815], ["Ge", 0.7501, 0.7485, 0.0823], ["Ge", 0.124, 0.3656, 0.0468], ["Ge", 0.3958, 0.1396, 0.038], ["Ge", 0.1631, 0.8966, 0.0509], ["Ge", 0.3659, 0.621, 0.0371], ["Ge", 0.6507, 0.4041, 0.0381], ["Ge", 0.8751, 0.1215, 0.039], ["Ge", 0.6097, 0.8663, 0.0416], ["Ge", 0.8943, 0.644, 0.0373], ["Ge", 0.0012, 0.2551, 0.0], ["Ge", 0.3119, 0.9684, 0.0026], ["Ge", 0.022, 0.8148, 0.0071], ["Ge", 0.2564, 0.4578, 0.9987], ["Ge", 0.5055, 0.3009, 0.9965], ["Ge", 0.742, 0.9834, 0.0005], ["Ge", 0.4479, 0.7912, 0.9979], ["Ge", 0.8309, 0.5043, 0.9852], ["Al", 0.6141, 0.8513, 0.9233], ["N", 0.037, 0.6012, 0.7887], ["Al", 0.692, 0.4768, 0.5631], ["Al", 0.5824, 0.2478, 0.5142], ["N", 0.2628, 0.6717, 0.8061], ["N", 0.3996, 0.8205, 0.6683], ["Al", 0.7959, 0.6609, 0.8962], ["N", 0.2304, 0.2641, 0.7485], ["O", 0.7513, 0.979, 0.6642], ["Al", 0.331, 0.6808, 0.8556], ["N", 0.2516, 0.9697, 0.9534], ["Al", 0.435, 0.333, 0.5657], ["N", 0.1042, 0.1947, 0.9641], ["N", 0.375, 0.5549, 0.5005], ["N", 0.3488, 0.8724, 0.4443], ["N", 0.1523, 0.572, 0.5486], ["Al", 0.7652, 0.4271, 0.8492], ["N", 0.9812, 0.5535, 0.6066], ["N", 0.4176, 0.1892, 0.5948], ["N", 0.0644, 0.7959, 0.5902], ["N", 0.335, 0.5871, 0.9018], ["Al", 0.6501, 0.935, 0.5301], ["O", 0.8204, 0.8968, 0.8119], ["Al", 0.1845, 0.5324, 0.7872], ["O", 0.8695, 0.5095, 0.7448], ["Al", 0.7143, 0.9445, 0.7145], ["O", 0.9755, 0.7355, 0.5179], ["Al", 0.214, 0.3837, 0.7097], ["O", 0.1584, 0.7486, 0.9254], ["O", 0.2239, 0.5123, 0.7377], ["Al", 0.3677, 0.7599, 0.7749], ["N", 0.7732, 0.5942, 0.8452], ["Al", 0.4371, 0.5935, 0.5503], ["O", 0.1639, 0.1879, 0.6318], ["Al", 0.2242, 0.5989, 0.5024], ["Al", 0.7237, 0.6499, 0.7333], ["O", 0.4123, 0.1221, 0.7537], ["N", 0.7277, 0.5784, 0.612], ["Al", 0.9146, 0.8781, 0.5866], ["N", 0.0605, 0.3869, 0.6848], ["N", 0.372, 0.4685, 0.5852], ["Al", 0.5159, 0.0147, 0.778], ["Al", 0.0271, 0.657, 0.5628], ["Al", 0.8546, 0.8408, 0.5015], ["N", 0.6846, 0.7825, 0.7005], ["Al", 0.9129, 0.9188, 0.8538], ["Al", 0.6609, 0.0729, 0.8632], ["Al", 0.6152, 0.5849, 0.8274], ["O", 0.8075, 0.3334, 0.6874], ["N", 0.3837, 0.3848, 0.9756], ["N", 0.0328, 0.8078, 0.752], ["Al", 0.4829, 0.0812, 0.7037], ["N", 0.8451, 0.0852, 0.8515], ["N", 0.2683, 0.8162, 0.7382], ["Al", 0.4546, 0.7473, 0.6223], ["Al", 0.1433, 0.3153, 0.9286], ["O", 0.7581, 0.7409, 0.4739], ["O", 0.4516, 0.8846, 0.799], ["N", 0.0178, 0.3186, 0.8914], ["N", 0.0346, 0.0174, 0.8987], ["O", 0.1753, 0.406, 0.8234], ["Al", 0.8611, 0.1856, 0.5752], ["Al", 0.0653, 0.5311, 0.6579], ["N", 0.4241, 0.2823, 0.5126], ["N", 0.1689, 0.1401, 0.541], ["N", 0.8524, 0.5498, 0.9341], ["N", 0.8362, 0.4295, 0.5413], ["N", 0.3116, 0.8607, 0.8694], ["N", 0.9372, 0.0415, 0.5943], ["O", 0.4794, 0.6009, 0.645], ["Al", 0.3252, 0.0733, 0.5666], ["Al", 0.2299, 0.8268, 0.5741], ["N", 0.2441, 0.3144, 0.468], ["Al", 0.0308, 0.2617, 0.6516], ["Al", 0.6151, 0.3274, 0.9109], ["N", 0.0672, 0.5832, 0.8782], ["N", 0.5695, 0.3887, 0.6499], ["Al", 0.3778, 0.8956, 0.4999], ["Al", 0.8969, 0.3907, 0.9221], ["N", 0.5305, 0.8449, 0.5076], ["Al", 0.8481, 0.331, 0.4997], ["O", 0.5241, 0.4594, 0.9121], ["Al", 0.6018, 0.1872, 0.5869], ["N", 0.4572, 0.7858, 0.9426], ["N", 0.8911, 0.8, 0.895], ["O", 0.575, 0.1974, 0.6905], ["N", 0.337, 0.3489, 0.6703], ["N", 0.1573, 0.8654, 0.6717], ["N", 0.1142, 0.0553, 0.7395], ["Al", 0.1629, 0.9677, 0.8582], ["Al", 0.6907, 0.282, 0.6603], ["O", 0.2318, 0.844, 0.5199], ["Al", 0.7633, 0.112, 0.5013], ["Al", 0.2874, 0.1929, 0.5039], ["Al", 0.25, 0.5829, 0.5937], ["Al", 0.4896, 0.333, 0.6945], ["N", 0.5978, 0.8104, 0.6113], ["N", 0.9617, 0.2429, 0.7556], ["Al", 0.7849, 0.0543, 0.7987], ["Al", 0.3735, 0.4053, 0.4813], ["N", 0.5574, 0.9596, 0.7276], ["Al", 0.0964, 0.8071, 0.4937], ["Al", 0.9491, 0.4222, 0.5787], ["Al", 0.504, 0.6312, 0.9066], ["Al", 0.0437, 0.7424, 0.8843], ["O", 0.3634, 0.0486, 0.5136], ["Al", 0.9757, 0.6524, 0.7365], ["Al", 0.1787, 0.5906, 0.9181], ["N", 0.4748, 0.389, 0.7448], ["Al", 0.0422, 0.4425, 0.8525], ["N", 0.989, 0.9343, 0.9756], ["Al", 0.5571, 0.2627, 0.8281], ["N", 0.6238, 0.1053, 0.807], ["Al", 0.896, 0.9187, 0.9315], ["N", 0.7802, 0.8391, 0.5521], ["Al", 0.076, 0.7553, 0.6449], ["N", 0.5918, 0.6232, 0.4455], ["Al", 0.6013, 0.7001, 0.4957], ["Al", 0.5172, 0.8061, 0.707], ["N", 0.5904, 0.9373, 0.8786], ["Al", 0.2925, 0.943, 0.6521], ["O", 0.7569, 0.9669, 0.4874], ["Al", 0.8889, 0.8586, 0.7673], ["Al", 0.083, 0.1419, 0.5882], ["O", 0.5877, 0.2084, 0.8772], ["N", 0.7388, 0.1865, 0.6172], ["O", 0.8512, 0.7908, 0.6278], ["O", 0.9066, 0.4198, 0.8259], ["Al", 0.5296, 0.5381, 0.7428], ["Al", 0.3795, 0.2825, 0.7683], ["O", 0.594, 0.2564, 0.9566], ["Al", 0.2984, 0.8404, 0.9239], ["Al", 0.9564, 0.1066, 0.7264], ["Al", 0.1082, 0.7479, 0.7981], ["N", 0.9995, 0.9377, 0.4814], ["Al", 0.1043, 0.0373, 0.9493], ["N", 0.6037, 0.6119, 0.5426], ["Al", 0.6827, 0.7176, 0.5781], ["Al", 0.882, 0.5611, 0.7993], ["Al", 0.9144, 0.3685, 0.7232], ["O", 0.6341, 0.6021, 0.7755], ["O", 0.4613, 0.686, 0.7389], ["N", 0.8814, 0.3759, 0.4465], ["Al", 0.1344, 0.8992, 0.7251], ["N", 0.6007, 0.3387, 0.5609], ["N", 0.6157, 0.4119, 0.8301], ["N", 0.9707, 0.6503, 0.6798], ["O", 0.9498, 0.1376, 0.6738], ["N", 0.6395, 0.1021, 0.5396], ["O", 0.2769, 0.315, 0.8962], ["N", 0.7045, 0.2499, 0.4765], ["N", 0.1044, 0.1245, 0.4499], ["O", 0.6411, 0.5509, 0.704], ["O", 0.8372, 0.7108, 0.7617], ["Al", 0.2572, 0.1182, 0.7256], ["N", 0.1593, 0.6883, 0.4616], ["Al", 0.2678, 0.7377, 0.6871], ["N", 0.1993, 0.6239, 0.6476], ["N", 0.9005, 0.3589, 0.9764], ["Al", 0.8665, 0.6309, 0.6355], ["Al", 0.4199, 0.4556, 0.6368], ["Al", 0.3648, 0.4338, 0.921], ["N", 0.7398, 0.9344, 0.9508], ["Al", 0.7101, 0.8335, 0.648], ["N", 0.0649, 0.8482, 0.8397], ["O", 0.7644, 0.3546, 0.8966], ["Al", 0.249, 0.2753, 0.8449], ["N", 0.4983, 0.6859, 0.8516], ["Al", 0.4758, 0.8581, 0.8518], ["Al", 0.0463, 0.1026, 0.5037], ["N", 0.9814, 0.2772, 0.5981], ["N", 0.835, 0.0044, 0.7454], ["Al", 0.3192, 0.2062, 0.6415], ["Al", 0.6238, 0.54, 0.6521], ["Al", 0.9938, 0.1577, 0.8689], ["O", 0.653, 0.6972, 0.9164], ["N", 0.3385, 0.0825, 0.6789], ["N", 0.1406, 0.1458, 0.8339], ["N", 0.9032, 0.1802, 0.5185], ["Al", 0.1028, 0.1913, 0.7773], ["N", 0.1746, 0.4641, 0.9519], ["N", 0.2828, 0.9582, 0.5985], ["Al", 0.8447, 0.078, 0.6401], ["O", 0.3938, 0.2655, 0.8208], ["N", 0.3505, 0.7099, 0.5804]]}, "definitions": "The barrier for holes is the channel's valence edge less the insulator's, and that for electrons is the insulator's conduction edge less the channel's. By our own rule, the glass's valence edge passes over one filled level for every 20 anions, which in oxides usually puts it 0.2 to 0.7 eV under the highest, and with nitrogen can put it further. Its conduction edge passes over up to as many empty levels that are spread over fewer than ten atoms.", "notes_on_the_results": {"why_null": "Most of this design's stacks have no gap, so charge can cross their interfaces and pin the line-up. The mean barriers are left null, as are those of each stack with no gap."}, "run_times": ["r²SCAN and HSE06 on the channel's crystal in our DFT code (8 atoms): 44 s on 16 vCPUs (Intel Xeon).", "melt, quench and vibrations of the glass with PET-MAD, 6 runs (135 atoms): 2,981 to 3,969 s each on 4 vCPUs (AMD EPYC).", "r²SCAN relaxation of the glass in our DFT code, 6 runs (135 atoms): 101 to 313 s each on 16 vCPUs (AMD EPYC, Intel Xeon).", "levels of the glass in our DFT code, once with HSE06 and twice with dielectric-dependent PBE0, 6 runs (135 atoms): 125 to 267 s each on 16 vCPUs (AMD EPYC).", "melt and quench of the insulator on the channel with PET-MAD, 10 runs (273 atoms): 662 to 1,898 s each on 16 vCPUs (AMD EPYC, Intel Xeon).", "r²SCAN relaxation of the stack in our DFT code, 10 runs (273 atoms): 222 to 711 s each on 16 vCPUs (AMD EPYC, Intel Xeon)."]}